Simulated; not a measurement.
{"property": "energy of a planar fault", "host": "BeSe", "host_structure": "zinc-blende", "fault": "twin lamella three spacings thick on (1 1 1)", "series": ["The twin lamella three spacings thick on (1 1 1) in zinc-blende crystals", "Planar faults in zinc-blende BeSe"], "definition": "The energy is the excess over the perfect crystal, for each unit of the fault's area. The energy is the whole inclusion's, with both its faces.", "method": "r²SCAN, with plane waves and PAW, in a periodic cell of 36 atoms with no vacuum, and one fault in its 54 Å. The stacking defines the structure, so none was searched for. The atoms and the cell relaxed along the normal, keeping the threefold symmetry. The plane waves faded out smoothly about a cutoff of 450 eV, with Gaussian smearing of 0.01 eV, and energies are taken to zero width. It was relaxed on 7×7×1 k-points, and its energy is on 13×13×1. The DFT code's search for lower electronic states ran on each final structure, and included magnetic ones. HSE06, PBEsol and LDA repeated it as single points on r²SCAN's structures, at 300, 300 and 300 eV. The structures were scaled by 0.993 for PBEsol and 0.984 for LDA, which brings the pure host to that functional's own volume. HSE06 took the coarser mesh, and its energies add r²SCAN's change from that to the finer one. TASK gave band edges alone. There is no spin–orbit coupling, and no vibration or temperature. Neighbours are listed out to 2.73 Å, or to 1.22 times the nearest one's distance if that is more.", "known_errors": "Against measured intrinsic, I2 and single Shockley faults in 20 semiconductors, the median error was 10% (6 mJ/m²) in r²SCAN, 11% in HSE06, 18% in PBEsol and 29% in LDA. r²SCAN missed by a factor of 1.7 to 4.6 in ZnO, where it was low, and in GaN, InN, BeO, ZnS and ZnSe, where it was high. Other stackings' energies weren't checked. Cells half as long again moved 14 faults' energies by 1.2 mJ/m² (0.5%) on average, and at most by 9 (2.5%).", "fault_energy_mJ_per_m2": {"r2SCAN": 35.2, "HSE06": 33.2, "PBEsol": 21.6, "LDA": 22.5}, "agreement": "The methods agree on the sign. They span 13.6, or 48% of their mean size.", "band_edges": {"about": "These are one-electron levels of the repeated cell, with no exciton. Each shift is from the perfect crystal's edge, aligned by the atoms' potentials midway between faults, and a narrowing over the gap means that the bands overlap. r²SCAN looked for the edges at the crystal's valleys and along lines of the plane's zone, and the other functionals took its best k-points, which are in the cell's first two reciprocal vectors. A share is a level's within 7 Å of a fault's middle, where 28% of the atoms lie. A level that the fault binds weakly or repels depends on the faults' spacing, and on the field that their steps of potential leave between them. A shift away from the gap comes from the repetition, and a lone fault has none. Against 12 measured falls of an exciton's energy at stacking faults, HSE06's narrowing had a median error of 23% (0.03 eV). It was within 15% for six of seven faults in 4H-SiC and 78% too large for the (4,1) fault, and 31 to 52% too small in GaN, ZnO and GaAs. Other boundaries' levels weren't checked. Cells half as long again moved five narrowings by 0.02 eV (14%) on average, and more than doubled 3C-SiC's, which is polar.", "HSE06": {"perfect_gap_eV": 3.487, "narrowing_eV": -0.028, "last_filled_level": {"shift_eV": 0.014, "share_near_a_fault": 0.51, "k_in_the_plane": [0.0, 0.0]}, "first_empty_level": {"shift_eV": 0.043, "share_near_a_fault": 0.02, "k_in_the_plane": [0.5, 0.5]}}, "r2SCAN": {"perfect_gap_eV": 3.126, "narrowing_eV": -0.028, "last_filled_level": {"shift_eV": 0.013, "share_near_a_fault": 0.5, "k_in_the_plane": [0.0, 0.0]}, "first_empty_level": {"shift_eV": 0.042, "share_near_a_fault": 0.02, "k_in_the_plane": [0.5, 0.5]}}, "TASK": {"perfect_gap_eV": 3.982, "narrowing_eV": -0.03, "last_filled_level": {"shift_eV": 0.012, "share_near_a_fault": 0.49, "k_in_the_plane": [0.0, 0.0]}, "first_empty_level": {"shift_eV": 0.043, "share_near_a_fault": 0.02, "k_in_the_plane": [0.5, 0.5]}}, "agreement_on_the_narrowing": "The methods agree on the sign. They span 0.002, or 7% of their mean size."}, "rise_in_an_electron's_potential_energy_across_the_fault_towards_the_cation_face_eV": {"r2SCAN": -0.011, "HSE06": -0.009, "PBEsol": -0.015, "LDA": -0.022}, "at_the_fault_r2SCAN": {"energy_for_each_cell_of_the_plane_meV": 25.4, "area_of_that_cell_ang2": 11.54, "on_the_coarser_mesh_mJ_per_m2": 35.3, "expansion_along_the_normal_ang": 0.034, "before_relaxing_mJ_per_m2": 37.1, "layers_by_cubic_or_hexagonal_stacking": "ccccccchcchccccccc", "nearest_inequivalent_atoms": [{"element": "Se", "height_ang": -3.36, "stacking": "hexagonal", "neighbours_ang": "3 Be at 2.237, 1 Be at 2.247", "bader_charge_e": -1.64}, {"element": "Be", "height_ang": -2.61, "stacking": "cubic", "neighbours_ang": "4 Se at 2.236", "bader_charge_e": 1.64}, {"element": "Se", "height_ang": -0.37, "stacking": "cubic", "neighbours_ang": "4 Be at 2.236", "bader_charge_e": -1.64}, {"element": "Be", "height_ang": 0.37, "stacking": "cubic", "neighbours_ang": "4 Se at 2.236", "bader_charge_e": 1.64}, {"element": "Se", "height_ang": 2.61, "stacking": "cubic", "neighbours_ang": "4 Be at 2.236", "bader_charge_e": -1.64}, {"element": "Be", "height_ang": 3.36, "stacking": "hexagonal", "neighbours_ang": "3 Se at 2.237, 1 Se at 2.247", "bader_charge_e": 1.64}]}, "perfect_crystal_r2SCAN": {"space_group": "F-43m (216)", "unstrained_cell_to_which_the_indices_refer": {"a_ang": 5.163, "b_ang": 5.163, "c_ang": 5.163, "alpha": 90.0, "beta": 90.0, "gamma": 90.0}, "bulk_modulus_at_fixed_shape_and_sites_GPa": 80, "unstrained_gap_eV": 3.13, "atoms": [{"element": "Se", "neighbours_ang": "4 Be at 2.236", "bader_charge_e": -1.64}, {"element": "Be", "neighbours_ang": "4 Se at 2.236", "bader_charge_e": 1.64}]}, "structure_r2SCAN": {"space_group": "P3m1 (156)", "cell_ang": [[3.651, 0.0, 0.0], [1.825, 3.162, 0.0], [0.0, 0.0, 53.688]], "atoms_ang": ["Be 0.000 0.000 -0.017", "Se 0.000 0.000 2.218", "Be 3.651 2.108 2.963", "Se 3.651 2.108 5.199", "Be 1.825 1.054 5.944", "Se 1.825 1.054 8.180", "Be 0.000 0.000 8.925", "Se 0.000 0.000 11.160", "Be 3.651 2.108 11.905", "Se 3.651 2.108 14.141", "Be 1.825 1.054 14.886", "Se 1.825 1.054 17.122", "Be 0.000 0.000 17.867", "Se 0.000 0.000 20.102", "Be 3.651 2.108 20.853", "Se 3.651 2.108 23.099", "Be 0.000 0.000 23.848", "Se 0.000 0.000 26.082", "Be 1.825 1.054 26.827", "Se 1.825 1.054 29.062", "Be 3.651 2.108 29.813", "Se 3.651 2.108 32.060", "Be 1.825 1.054 32.808", "Se 1.825 1.054 35.042", "Be 0.000 0.000 35.787", "Se 0.000 0.000 38.022", "Be 3.651 2.108 38.768", "Se 3.651 2.108 41.003", "Be 1.825 1.054 41.748", "Se 1.825 1.054 43.984", "Be 0.000 0.000 44.729", "Se 0.000 0.000 46.964", "Be 3.651 2.108 47.709", "Se 3.651 2.108 49.945", "Be 1.825 1.054 50.690", "Se 1.825 1.054 52.926"]}, "run_times": ["r²SCAN relaxation of the perfect crystal, in the DFT code (2 atoms): 7 s on 8 vCPUs (AMD EPYC).", "r²SCAN relaxation of a fault, with single points of it and of the perfect crystal, in the DFT code (36 atoms): 183 s on 16 vCPUs (Intel Xeon 6975P-C).", "HSE06 single points on r²SCAN's structures, in the DFT code (36 atoms): 307 s on 16 vCPUs (AMD EPYC).", "PBEsol search for the perfect crystal's volume, in the DFT code (2 atoms): 4 s on 8 vCPUs (AMD EPYC).", "PBEsol single points on r²SCAN's structures, in the DFT code (36 atoms): 37 s on 16 vCPUs (AMD EPYC).", "LDA search for the perfect crystal's volume, in the DFT code (2 atoms): 4 s on 8 vCPUs (AMD EPYC).", "LDA single points on r²SCAN's structures, in the DFT code (36 atoms): 51 s on 16 vCPUs (Intel Xeon 6975P-C).", "TASK single points on r²SCAN's structures, in the DFT code (36 atoms): 201 s on 16 vCPUs (Intel Xeon)."]}